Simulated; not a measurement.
{"formula": "GdCr2Si2", "space_group": "I4/mmm", "property": "optical response and colour of a metal", "method": {"name": "r²SCAN", "program": "dft", "known_error": "In our tests on 21 metals, its reflectance near 633 nm missed the measured one by 4 percentage points in the median, but by 19 to 28 in copper, TiN and AuAl₂, and in an earlier test by 38 in VN."}, "notes": ["The spectrum is that of independent particles, without local fields or spin–orbit coupling. The free electrons' damping isn't calculated, but taken as 0.1 eV. The transitions between bands are smeared by 0.1 eV, and their lifetimes, which would smooth peaks and dips, are left out.", "A reflectance is a flat surface's at normal incidence, and the colour is that of its mirror reflection in daylight. They and ε are means over polarisations. The film is free-standing and has that mean ε, and the sunlight is AM1.5G. The sphere is far smaller than the wavelength, and a value for a range is a mean over photon energy. The dip is the lowest clear local minimum from 390 to 750 nm, and its place is only rough.", "These are the figures of the magnetic order that is given, and can change much with that order. The plasma energy and colour can be far off if the moments are false. r²SCAN misplaces the f levels of Gd, so the transitions from or to them are unreliable.", "The lowest plasmon is taken as the first energy at which ε₁ rises through zero with an ε₂ under 2, or under 5 if that zero is sharp. The strongest peak of energy loss can lie far higher. Over 8 eV ε₁ often grazes zero, so the plasmon can be many eV wide, and another zero could have counted. Its energy hasn't been tested against measurement.", "The remaining notes are on the crystal's structure and ground state.", "r²SCAN can give a metal moments that are too large, or that the real one lacks, and can choose the wrong order.", "r²SCAN's large moments on Cr made several metals' volumes over 5% too large in our tests."], "caution": "The crystal's structure or ground state is in some doubt; see the notes after the results.", "values": {"unscreened_plasma_energy_of_free_electrons_eV": 3.1, "least_unscreened_plasma_energy_over_polarisations_eV": 2.73, "polarisation_of_plasmon_and_onset": "across c", "lowest_plasmon_eV": 16.8, "interband_onset_eV": null, "reflectance_percent": {"450 nm": 44, "550 nm": 49, "633 nm": 52, "650 nm": 51}, "permittivity_at_633_nm": {"ε1": 12, "ε2": 25}, "dip_in_reflectance": {"wavelength_nm": 470, "reflectance_percent": 43}, "interband_ε2": {"0.5 eV": 13, "0.75 eV": 24, "1 eV": 20, "1.25 eV": 16, "1.5 eV": 13, "2 eV": 25, "3 eV": 17, "5 eV": 7.6}, "colour_CIELAB": {"L*": 76, "a*": 3, "b*": 5, "C*": 6}, "sunlight_absorbed_by_an_opaque_piece_percent": 52, "daylight_through_a_10_nm_film_percent": 24, "width_of_hyperbolic_range_eV": 0.0, "absorption_of_a_small_sphere_in_water_um2_per_um3": {"400 to 700 nm": 12, "700 to 1350 nm": 5.1}, "mean_interband_ε2_from_800_to_2500_nm": 18}, "structure": {"cell": {"a": 4.009, "c": 10.713}, "sites": [["Gd", "2a", 0, 0, 0], ["Cr", "4d", 0, 0.5, 0.25], ["Si", "4e", 0, 0, 0.3881]], "relaxed_in": "r²SCAN", "starting_structure": "a calculated one from the Materials Project"}, "ground_state": {"method": "r²SCAN", "program": "dft", "energy_above_hull_meV_per_atom": 0, "magnetic_order": "ferrimagnetic", "kind_of_order_is_decided_in_this_method": false}, "notes_on_the_results": {"notes": ["The free electrons' plasma energy is 3.10 eV (3.3 across c and 2.7 along c). The plasmon is given for light polarised across c, where the crystal conducts best. That polarisation's ε₁ first rises through zero at 0.50 eV, but with an ε₂ of 24 that is too damped to count as a plasmon. The lowest zero that is sharp, or has little loss, is the plasmon at 16.80 eV.", "Up to 8 eV, the mean ε₂ of the transitions between bands has local peaks of 23 at 0.8 eV, 25 at 2.0 eV and 18 at 2.9 eV. For light polarised across c, the ε₂ of the transitions between bands is already over 1 at 0.3 eV, the lowest energy that is looked at, so no onset is given. A clear window, in which it stays under 1 just above the plasmon, is looked for only where the plasmon lies under 5 eV.", "The absorption of a small sphere of it in water has no strong, clear peak between 0.5 and 5 eV, but rises to 58 μm² per μm³ by 5 eV. The sphere's plasmon needs ε₁ near −3.5 and a small ε₂.", "From 4.54 eV to 5.75 eV, ε₁ is negative for one polarisation and positive for another, and that is the widest of several such stretches. But to count as hyperbolic it has to be larger in size than ε₂ in both, and no such range is 0.05 eV wide. Within that stretch it comes nearest at 5.52 eV, where ε is 1.2 + 8.1i across c and −0.97 + 6.6i along c.", "The remaining notes are on the crystal's structure and ground state.", "The magnetic order is undecided, since most of the net moment is that of Gd spins, alone or in chains or layers, on which the other spins' couplings largely cancel, and no order was obtained that differs only in that these alternate."]}, "run_times": {"this_property": ["r²SCAN single point with independent-particle optics (5 atoms, 972 k-points, 49 empty bands, spin-polarised): 6.3 min on 4 vCPUs (AMD EPYC)."]}}